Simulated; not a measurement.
{"material": "amorphous Mg₀.₇Ti₀.₃O₀.₉₅N₀.₂₄ on GaN", "family": "amorphous insulators on GaN and silicon carbide", "design": {"channel": "GaN", "host": "Mg", "guest": "Ti", "share": 0.3, "nitrogen": 0.2}, "what": "one cell of amorphous Mg₀.₇Ti₀.₃O₀.₉₅N₀.₂₄", "formula": "Mg40Ti17N14O53", "method": "Quenched from the melt with the learned potential PET-MAD, which also gave the vibrations, and relaxed with its cell in r²SCAN (our DFT code). The gap with vibrations is from one snapshot, so its difference from the gap at rest is noisy. A gap is at Γ. It passes over one filled level for every 20 anions, and up to as many empty ones that are spread over fewer than ten atoms. The optical permittivity is from r²SCAN in VASP.", "check_against_measurements": {"summary": "Barriers for holes were compared with 18 photoemission values from three groups, mostly of simple oxides on GaN. A change of insulator within one group's values was 0.63 eV off, against 1.03 eV for predicting no change, but among the metal oxides alone it was hardly better than predicting no change. Barriers for electrons failed the same check (1.6 eV off, no better than no change), and oxynitrides, the interface's own dipole and the other properties are unchecked.", "properties": {"barrier for holes": {"bar": "missed, with an error in a change of 0.63 eV, where 0.5 was allowed and predicting no change gives 1.03", "least_change_taken_as_resolved": "0.65 eV"}}, "failed": {"barrier for electrons": "an error in a change of 1.63 eV, against a bar of 0.50 and 1.60 for predicting no change"}}, "known_limit": "Against 12 measured cases on GaN and SiC, ten of this method's conduction edges were within about 0.8 eV, as often high as low. MgO's was about 3 eV too low, and that of an oxide of Al and Ti 1.5 eV too high. So a change in the barrier for electrons between insulators was no better than predicting none.", "caveats": ["By our own rule, a cell is partly crystallised if its cations' strongest Bragg peak is over half a perfect crystal's. Glassy ones have 0.15 to 0.4 of it, and some lie between.", "The hybrid's gaps of these glasses can miss those of real films by about 2 eV either way. Silica's is 9.9 eV against a measured 8.9 (Afanas'ev and Stesmans, 2000), and MgO's barriers on GaN are 2.3 eV for holes and 0.1 for electrons, against a measured 1.2 and 2.8 (Supardan and colleagues, 2019)."], "quench_ps": 14.7, "partly_crystallised": false, "density_g_cm3": 3.163, "optical_permittivity_zz": 3.909, "gap_ev": {"r2scan": 3.03, "hse06": 4.016, "dielectric_dependent_pbe0": 4.824, "dielectric_dependent_pbe0_with_vibrations": 4.685}, "cations": {"Mg": {"anions_around": 4.5, "median_bond_angstrom": 2.045}, "Ti": {"anions_around": 5.0, "median_bond_angstrom": 1.92}}, "largest_force_left_ev_angstrom": 0.048, "structure_from_learned_potential": {"lattice_angstrom": [[11.433, 0.0, 0.0], [0.0, 11.433, 0.0], [0.0, 0.0, 11.433]], "sites_fractional": [["Mg", 0.1096, 0.562, 0.1904], ["O", 0.6255, 0.1339, 0.1527], ["Ti", 0.4877, 0.8237, 0.8575], ["O", 0.8057, 0.1064, 0.5251], ["Mg", 0.2167, 0.3681, 0.5549], ["Mg", 0.7436, 0.6817, 0.5042], ["O", 0.0888, 0.8012, 0.9532], ["Ti", 0.8214, 0.3307, 0.1976], ["Mg", 0.0876, 0.1055, 0.5926], ["Mg", 0.4503, 0.0975, 0.5003], ["Mg", 0.8454, 0.187, 0.7735], ["O", 0.6991, 0.3372, 0.0851], ["O", 0.0806, 0.4826, 0.5305], ["O", 0.413, 0.5758, 0.3612], ["Ti", 0.323, 0.6588, 0.2498], ["Mg", 0.5735, 0.9046, 0.5966], ["Mg", 0.1658, 0.439, 0.9881], ["O", 0.8183, 0.5997, 0.6446], ["Mg", 0.3987, 0.5694, 0.9907], ["Mg", 0.7775, 0.8941, 0.8942], ["N", 0.2033, 0.9979, 0.3054], ["Mg", 0.3373, 0.3296, 0.8215], ["O", 0.2518, 0.6308, 0.1026], ["O", 0.9885, 0.971, 0.5455], ["O", 0.6934, 0.4821, 0.2781], ["Ti", 0.7233, 0.1788, 0.0319], ["O", 0.7506, 0.0372, 0.7795], ["Ti", 0.8052, 0.9625, 0.4378], ["O", 0.7135, 0.3007, 0.714], ["O", 0.8546, 0.7138, 0.9063], ["Ti", 0.577, 0.5994, 0.3246], ["O", 0.9467, 0.4019, 0.7475], ["O", 0.7431, 0.2671, 0.3268], ["Mg", 0.1154, 0.2457, 0.8013], ["O", 0.0646, 0.3069, 0.9527], ["O", 0.8849, 0.6247, 0.383], ["O", 0.4851, 0.8046, 0.6994], ["N", 0.9636, 0.3776, 0.3171], ["O", 0.3772, 0.1247, 0.1063], ["Mg", 0.1551, 0.6442, 0.5072], ["Mg", 0.3939, 0.3959, 0.3778], ["N", 0.9346, 0.9345, 0.2991], ["N", 0.3655, 0.7217, 0.8934], ["Ti", 0.0579, 0.9705, 0.3943], ["Mg", 0.7846, 0.0189, 0.1937], ["Mg", 0.9129, 0.4142, 0.9287], ["Ti", 0.811, 0.4429, 0.6857], ["Mg", 0.5786, 0.7623, 0.1077], ["Mg", 0.7067, 0.6224, 0.9466], ["Mg", 0.0674, 0.9417, 0.848], ["O", 0.0307, 0.0394, 0.987], ["O", 0.4835, 0.6203, 0.1636], ["Ti", 0.6792, 0.3921, 0.429], ["O", 0.4565, 0.924, 0.4722], ["O", 0.9404, 0.8726, 0.7579], ["Mg", 0.8896, 0.2274, 0.4273], ["O", 0.3426, 0.8089, 0.2826], ["O", 0.1969, 0.38, 0.7305], ["Mg", 0.5377, 0.0287, 0.0506], ["Mg", 0.8537, 0.9762, 0.6598], ["O", 0.2004, 0.9169, 0.7268], ["N", 0.9807, 0.677, 0.1558], ["O", 0.6036, 0.2166, 0.9155], ["O", 0.4703, 0.3565, 0.2253], ["Mg", 0.0727, 0.8428, 0.6282], ["Mg", 0.5504, 0.8922, 0.3362], ["O", 0.4941, 0.3783, 0.7679], ["Mg", 0.3228, 0.046, 0.7186], ["Mg", 0.4258, 0.6062, 0.5313], ["N", 0.4587, 0.986, 0.888], ["O", 0.6274, 0.7834, 0.934], ["O", 0.5396, 0.0773, 0.6429], ["Ti", 0.9441, 0.4784, 0.4441], ["Ti", 0.3468, 0.9916, 0.2088], ["O", 0.1114, 0.815, 0.4482], ["Ti", 0.6165, 0.3752, 0.8677], ["O", 0.1693, 0.4067, 0.1582], ["Mg", 0.9134, 0.7064, 0.7404], ["Mg", 0.5863, 0.0811, 0.8054], ["N", 0.8263, 0.3868, 0.5187], ["Ti", 0.1074, 0.3055, 0.2648], ["Ti", 0.244, 0.1435, 0.3976], ["O", 0.0046, 0.138, 0.7322], ["O", 0.4987, 0.9122, 0.1696], ["Mg", 0.2482, 0.7807, 0.0086], ["O", 0.7523, 0.4759, 0.8498], ["Mg", 0.0006, 0.7496, 0.319], ["Mg", 0.0832, 0.5102, 0.7238], ["O", 0.5622, 0.4971, 0.9638], ["Mg", 0.1025, 0.999, 0.1448], ["N", 0.7487, 0.8613, 0.5463], ["Mg", 0.3007, 0.766, 0.7237], ["O", 0.2526, 0.9406, 0.0773], ["O", 0.0474, 0.5482, 0.9198], ["O", 0.4033, 0.112, 0.3313], ["O", 0.885, 0.4605, 0.1023], ["Mg", 0.3463, 0.302, 0.1198], ["O", 0.8548, 0.2383, 0.9321], ["O", 0.6896, 0.9903, 0.3337], ["Mg", 0.2999, 0.8498, 0.4478], ["O", 0.3015, 0.7145, 0.5601], ["O", 0.6256, 0.74, 0.3579], ["O", 0.0561, 0.1496, 0.4207], ["N", 0.8666, 0.1832, 0.1474], ["Mg", 0.508, 0.3889, 0.6016], ["O", 0.3638, 0.4474, 0.5459], ["O", 0.1806, 0.6244, 0.3295], ["N", 0.7217, 0.6596, 0.1267], ["Mg", 0.3137, 0.062, 0.9614], ["O", 0.7378, 0.005, 0.0227], ["O", 0.3301, 0.4037, 0.9762], ["Mg", 0.5567, 0.2124, 0.2861], ["O", 0.2695, 0.1662, 0.834], ["Ti", 0.8369, 0.5905, 0.1977], ["O", 0.0746, 0.6757, 0.6718], ["N", 0.5613, 0.2798, 0.4716], ["Mg", 0.666, 0.1843, 0.5872], ["Ti", 0.9893, 0.1848, 0.0293], ["Ti", 0.9902, 0.6863, 0.9909], ["Mg", 0.582, 0.455, 0.1312], ["N", 0.2332, 0.3073, 0.37], ["O", 0.1025, 0.1788, 0.16], ["N", 0.2702, 0.1229, 0.5554], ["N", 0.6021, 0.5356, 0.4872]]}, "structure_after_r2scan": {"lattice_angstrom": [[11.35, 0.231, 0.048], [0.231, 11.16, -0.036], [0.048, -0.036, 11.734]], "sites_fractional": [["Mg", 0.1337, 0.5748, 0.2027], ["O", 0.6115, 0.1415, 0.1534], ["Ti", 0.4784, 0.8207, 0.8558], ["O", 0.8022, 0.1083, 0.5344], ["Mg", 0.2309, 0.334, 0.5502], ["Mg", 0.773, 0.6787, 0.544], ["O", 0.0576, 0.8016, 0.9638], ["Ti", 0.8215, 0.3202, 0.2045], ["Mg", 0.1181, 0.06, 0.6306], ["Mg", 0.4433, 0.071, 0.5045], ["Mg", 0.8417, 0.1729, 0.7817], ["O", 0.6957, 0.3415, 0.1019], ["O", 0.0895, 0.4766, 0.5211], ["O", 0.4572, 0.5796, 0.3402], ["Ti", 0.3581, 0.6621, 0.2305], ["Mg", 0.6039, 0.9183, 0.6166], ["Mg", 0.1486, 0.4498, 0.9915], ["O", 0.8711, 0.5902, 0.6586], ["Mg", 0.3967, 0.5745, 0.9784], ["Mg", 0.7489, 0.8908, 0.8972], ["N", 0.1964, 0.9867, 0.3039], ["Mg", 0.3327, 0.3333, 0.8149], ["O", 0.2549, 0.6429, 0.1031], ["O", 0.0057, 0.9714, 0.5446], ["O", 0.6954, 0.4902, 0.2857], ["Ti", 0.7144, 0.1879, 0.0361], ["O", 0.743, 0.0206, 0.7732], ["Ti", 0.7868, 0.974, 0.4352], ["O", 0.7198, 0.2949, 0.7201], ["O", 0.8362, 0.7333, 0.9001], ["Ti", 0.6069, 0.6178, 0.3575], ["O", 0.9582, 0.379, 0.7525], ["O", 0.7548, 0.2612, 0.3396], ["Mg", 0.1047, 0.2486, 0.7987], ["O", 0.0609, 0.3094, 0.952], ["O", 0.8738, 0.6237, 0.3983], ["O", 0.5336, 0.795, 0.7081], ["N", 0.9603, 0.3789, 0.3233], ["O", 0.3647, 0.1267, 0.1042], ["Mg", 0.2252, 0.5917, 0.4967], ["Mg", 0.3609, 0.4298, 0.3523], ["N", 0.9105, 0.9424, 0.3115], ["N", 0.349, 0.7255, 0.8789], ["Ti", 0.0479, 0.9721, 0.3919], ["Mg", 0.7556, 0.0293, 0.2014], ["Mg", 0.9038, 0.4141, 0.9336], ["Ti", 0.8251, 0.4348, 0.6919], ["Mg", 0.6008, 0.7595, 0.1227], ["Mg", 0.6975, 0.624, 0.9335], ["Mg", 0.0516, 0.9466, 0.8387], ["O", 0.0359, 0.0423, 0.9851], ["O", 0.4853, 0.6271, 0.1278], ["Ti", 0.6907, 0.3887, 0.4296], ["O", 0.4758, 0.8928, 0.4927], ["O", 0.9558, 0.8561, 0.7353], ["Mg", 0.8975, 0.2238, 0.4427], ["O", 0.3617, 0.8124, 0.2871], ["O", 0.1985, 0.3663, 0.7144], ["Mg", 0.5322, 0.033, 0.0446], ["Mg", 0.862, 0.9684, 0.6524], ["O", 0.1975, 0.925, 0.7231], ["N", 0.9833, 0.6701, 0.1777], ["O", 0.5975, 0.2269, 0.9137], ["O", 0.4527, 0.3604, 0.2172], ["Mg", 0.0669, 0.8131, 0.6068], ["Mg", 0.5331, 0.9004, 0.3333], ["O", 0.4886, 0.3886, 0.7467], ["Mg", 0.3367, 0.0437, 0.7296], ["Mg", 0.4767, 0.7272, 0.5644], ["N", 0.4523, 0.9895, 0.8791], ["O", 0.6063, 0.7827, 0.9489], ["O", 0.5345, 0.0854, 0.6443], ["Ti", 0.9463, 0.4785, 0.45], ["Ti", 0.3439, 0.9868, 0.1993], ["O", 0.1003, 0.7977, 0.4322], ["Ti", 0.61, 0.3786, 0.8465], ["O", 0.1686, 0.408, 0.1557], ["Mg", 0.9529, 0.6928, 0.7786], ["Mg", 0.5817, 0.089, 0.8059], ["N", 0.8304, 0.3854, 0.5277], ["Ti", 0.1051, 0.306, 0.2612], ["Ti", 0.2356, 0.1335, 0.3976], ["O", 0.0048, 0.1156, 0.747], ["O", 0.4952, 0.9174, 0.1606], ["Mg", 0.2265, 0.7782, 0.9998], ["O", 0.7524, 0.4795, 0.8404], ["Mg", 0.9641, 0.7561, 0.3314], ["Mg", 0.082, 0.4934, 0.6903], ["O", 0.5614, 0.493, 0.9539], ["Mg", 0.0978, 0.9978, 0.1435], ["N", 0.7591, 0.8607, 0.5401], ["Mg", 0.2577, 0.7469, 0.7292], ["O", 0.2482, 0.9345, 0.0752], ["O", 0.0124, 0.5607, 0.9346], ["O", 0.4058, 0.0838, 0.3369], ["O", 0.898, 0.4349, 0.1113], ["Mg", 0.3343, 0.3104, 0.1087], ["O", 0.8468, 0.2365, 0.9343], ["O", 0.6599, 0.0158, 0.3482], ["Mg", 0.2774, 0.8384, 0.4322], ["O", 0.3061, 0.7276, 0.5626], ["O", 0.6364, 0.7607, 0.2965], ["O", 0.0565, 0.1475, 0.4085], ["N", 0.857, 0.1723, 0.1429], ["Mg", 0.494, 0.4413, 0.582], ["O", 0.3409, 0.4579, 0.5197], ["O", 0.2429, 0.5854, 0.325], ["N", 0.7607, 0.647, 0.0961], ["Mg", 0.3004, 0.0622, 0.9614], ["O", 0.7184, 0.0076, 0.021], ["O", 0.3171, 0.4134, 0.965], ["Mg", 0.5309, 0.2105, 0.2866], ["O", 0.2654, 0.1679, 0.8335], ["Ti", 0.8465, 0.5746, 0.1989], ["O", 0.1106, 0.6629, 0.6956], ["N", 0.5676, 0.3054, 0.4754], ["Mg", 0.6572, 0.1984, 0.5919], ["Ti", 0.9856, 0.188, 0.0289], ["Ti", 0.9512, 0.695, 0.0147], ["Mg", 0.57, 0.4618, 0.1349], ["N", 0.2342, 0.2951, 0.3589], ["O", 0.0932, 0.1793, 0.1582], ["N", 0.2704, 0.1215, 0.5536], ["N", 0.6169, 0.5834, 0.5135]]}, "run_times": ["r²SCAN and HSE06 on the channel's crystal in our DFT code (4 atoms): 11 s on 16 vCPUs (Intel Xeon).", "melt, quench and vibrations of the glass with PET-MAD, 6 runs (124 atoms): 2,219 to 3,996 s each on 4 vCPUs (AMD EPYC).", "r²SCAN relaxation of the glass in our DFT code, 6 runs (124 atoms): 152 to 755 s each on 16 vCPUs (AMD EPYC, Intel Xeon).", "levels of the glass in our DFT code, once with HSE06 and twice with dielectric-dependent PBE0, 6 runs (124 atoms): 369 to 1,264 s each on 16 vCPUs (AMD EPYC, Intel Xeon).", "melt and quench of the insulator on the channel with PET-MAD, 10 runs (307 atoms): 850 to 2,741 s each on 16 vCPUs (AMD EPYC, Intel Xeon).", "r²SCAN relaxation of the stack in our DFT code, 10 runs (397 atoms): 374 to 1,146 s each on 16 vCPUs (Intel Xeon)."]}